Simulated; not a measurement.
{"formula": "Zr3Zn2In", "space_group": "P4/mmm", "property": "relaxed structure and formation energy", "method": {"name": "r²SCAN", "program": "dft", "known_error": "On alloys and other crystals with few anions or none in our tests, it missed measured formation enthalpies by 0.05 eV per atom and volumes by 1.5% on average. Its competing phases and elements may have used any of our builds. Put on one zero, their energies agreed within 0.13 meV per atom in nine of ten, but about one magnetic run in fifty ended in another state."}, "notes": ["The hull is built from a list of measured and predicted phases of these elements, in the same method. Most of those were relaxed by a learned potential and then loosely by DFT, which in a few left the potential's cell as it was.", "In our tests the cohesive energies of 22 transition metals missed by 0.4 eV per atom on average, and a compound carries its elements' errors in proportion.", "The states at the Fermi level are averaged over about 0.1 eV.", "A label such as Zr1 counts that element's sites, in the structure's order.", "The formation energy is relative to ω-Zr (lower in r²SCAN than its usual form), hcp Zn and tetragonal In.", "Our list of phases has no other structure of this formula, so none was compared."], "structure": {"cell": {"a": 3.138, "c": 11.891}, "sites": [["Zr", "1a", 0, 0, 0], ["Zr", "2g", 0, 0, 0.3142], ["Zn", "2h", 0.5, 0.5, 0.1575], ["In", "1d", 0.5, 0.5, 0.5]], "relaxed_in": "r²SCAN", "before_relaxation": {"source": "a guess, made by putting other elements into a known structure and scaling its cell", "space_group": "P4/mmm", "cell": {"a": 3.072, "c": 12.725}, "sites": [["Zr", "1a", 0, 0, 0], ["Zr", "2g", 0, 0, 0.345], ["Zn", "2h", 0.5, 0.5, 0.17], ["In", "1d", 0.5, 0.5, 0.5]]}}, "values": {"formation_energy_eV_per_atom": -0.327, "energy_above_hull_meV_per_atom": 39, "cohesive_energy_eV_per_atom": 4.06, "band_gap_eV": 0.0, "states_at_fermi_level_per_eV_per_atom": 0.73, "unenhanced_sommerfeld_coefficient_mJ_per_K2_per_mol_of_atoms": 1.72, "density_g_per_cm3": 7.36, "volume_Å3_per_atom": 19.52, "magnetic_order": "none", "dimensions_of_bonding": 3, "is_polar": false, "nearest_neighbours_Å": {"Zr–Zn": 2.9, "Zr–In": 3.13}, "neighbours": {"Zr1": "8 Zn at 2.90 Å and 4 Zr at 3.14 Å [cuboctahedron]", "Zr2": "4 Zn at 2.90 Å, 4 In at 3.13 Å and 4 Zr at 3.14 Å [cuboctahedron]", "Zn": "8 Zr at 2.90 Å and 4 Zn at 3.14 Å [cuboctahedron]", "In": "8 Zr at 3.13 Å and 4 In at 3.14 Å [cuboctahedron]"}, "lowest_mixture_of_other_formulas": [{"formula": "Zr5ZnIn3", "space_group": "P6_3/mcm", "share_of_atoms": 0.5, "formation_energy_eV_per_atom": -0.392, "structure_is_by_analogy": true}, {"formula": "ZrZn", "space_group": "Pm-3m", "share_of_atoms": 0.333, "formation_energy_eV_per_atom": -0.322, "structure_is_from": "the Materials Project"}, {"formula": "ZrZn2", "space_group": "Fd-3m", "share_of_atoms": 0.167, "formation_energy_eV_per_atom": -0.374, "structure_is_from": "the Materials Project"}], "energy_above_that_mixture_meV_per_atom": 39}, "notes_on_the_results": {"notes": ["DFT reaches this structure both by itself and after a learned potential has taken the relaxation's first steps. No distortion of lower symmetry was looked for, except any that an order of spins or orbitals brings, so the crystal may be unstable against one.", "No lower state came from starting with parallel or opposed spins. The first, coarse run had moments, which died in the relaxation."]}, "run_times": {"relaxation_and_ground_state": ["The learned potential PET-MAD, first guess at the structure, which DFT may not use (6 atoms): 13 s on 4 vCPUs (AMD EPYC).", "r²SCAN single point, 19 runs: from 9 s (6 atoms, 72 k-points, spin-polarised) to 44 s (12 atoms, 128 k-points, spin-polarised, light settings) on 4 vCPUs (Intel Xeon), summing to 4.8 min.", "r²SCAN relaxation, 2 runs (6 atoms, 324 k-points, spin-polarised, 5 steps): 12 to 14 s each on 16 vCPUs (Intel Xeon).", "r²SCAN relaxation, 3 runs (6 atoms, 144 k-points): from 21 s (2 steps) to 26 s (spin-polarised, 6 steps) on 4 vCPUs (Intel Xeon), summing to 72 s.", "r²SCAN single point with band energies (6 atoms, 392 k-points, bands at 198 k-points): 22 s on 4 vCPUs (Intel Xeon).", "Together these used 33 vCPU-minutes."]}}